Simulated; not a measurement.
{"formula": "SrScGa2", "space_group": "P4/mmm", "property": "electric field gradients and quadrupole couplings", "method": {"name": "r²SCAN", "program": "dft", "known_error": "In our tests on 74 crystals, 83 quadrupole couplings of various elements lay typically 10% from the measured ones, and within 25% four times in five, though small ones can be far off."}, "notes": ["The gradients are for atoms at rest. Vzz is the tensor's principal value of largest size. A coupling is the size of eQVzz/h, for the isotope's tabulated quadrupole moment Q (Stone, IAEA, INDC(NDS)-0833, 2021)."], "caution": "Some of these results are doubtful; see the notes after them.", "values": {"sites": {"Sr": {"Vzz_1e21_V_per_m2": -4.66, "asymmetry": 0.0, "isotope": "87Sr", "quadrupole_coupling_size_MHz": 34.4, "highest_NQR_line_MHz": 5.73}, "Sc": {"Vzz_1e21_V_per_m2": 3.49, "asymmetry": 0.0, "isotope": "45Sc", "quadrupole_coupling_size_MHz": 18.6, "highest_NQR_line_MHz": 3.98}, "Ga": {"Vzz_1e21_V_per_m2": -0.28, "asymmetry": 0.0, "Vzz_axis": "along c (towards a neighbouring Ga)", "isotope": "69Ga", "quadrupole_coupling_size_MHz": 1.17, "highest_NQR_line_MHz": 0.583}}}, "structure": {"cell": {"a": 3.615, "c": 7.133}, "sites": [["Sr", "1a", 0, 0, 0], ["Sc", "1b", 0, 0, 0.5], ["Ga", "2h", 0.5, 0.5, 0.3052]], "relaxed_in": "r²SCAN", "starting_structure": "a calculated one from the Alexandria database"}, "ground_state": {"method": "r²SCAN", "program": "dft", "energy_above_hull_meV_per_atom": 76, "magnetic_order": "none"}, "notes_on_the_results": {"notes": ["At Ga, a coarser mesh of k-points changes the gradient by 9%.", "By Löwdin's projections, Ga's p orbital along the axis of Vzz holds 0.76 electrons, and the two across it 0.79 each on average. These counts move charge from anions to cations, so they compare only between sites with like neighbours, and to about 0.03 electron. In our tests an imbalance of under 0.2 electron followed the gradient poorly.", "At Sr and Sc, a coarser mesh of k-points may change the gradient by up to a quarter, or by 0.04 × 10²¹ V/m² where it is small."]}, "run_times": {"this_property": ["r²SCAN single point with electric field gradients (4 atoms, 10,648 k-points): 13 s on 16 vCPUs (AMD EPYC).", "r²SCAN single point with electric field gradients (4 atoms, 4,096 k-points): 22 s on 4 vCPUs (AMD EPYC).", "r²SCAN single point (4 atoms, 2,250 k-points): 20 s on 4 vCPUs (AMD EPYC).", "Together these used 6.3 vCPU-minutes."]}}